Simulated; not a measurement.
{"formula": "Sr5Mo2N7", "space_group": "P-1", "property": "doping limits", "method": {"name": "r²SCAN supercells of the charged native defects, at one k-point, corrected for their size, and set against HSE06's band edges", "program": "VASP 6.6.1, with our DFT code for the band edges and the permittivity, and pydefect 0.10.1 for the correction", "known_error": "Where two crystals' limits differed by 0.75 eV or more, the one with the lower value had reached the higher measured carrier density in 26 of 26 p-type pairs, mostly against three oxides, and 36 of 47 n-type ones, and in wide gaps the limits can be too hopeful by 0.7 eV or more."}, "notes": ["A limit is the Fermi level at which the first of these native defects costs nothing, and says nothing of whether a dopant dissolves or is shallow.", "The remaining notes are on the crystal's structure and ground state.", "The gap in r²SCAN is typically 20 to 30% too narrow, by our tests."], "caution": "Some of these results are doubtful; see the notes after them.", "structure": {"cell": {"a": 6.453, "b": 9.26, "c": 9.316, "alpha": 64.71, "beta": 83.38, "gamma": 89.38}, "sites": [["Sr", "2i", 0.0959, 0.2087, 0.4241], ["Sr", "2i", 0.2057, 0.4158, 0.6483], ["Sr", "2i", 0.237, 0.0115, 0.0595], ["Sr", "2i", 0.3473, 0.5904, 0.1746], ["Sr", "2i", 0.3972, 0.845, 0.7383], ["Mo", "2i", 0.0783, 0.3563, 0.0252], ["Mo", "2i", 0.3802, 0.785, 0.4134], ["N", "2i", 0.0318, 0.5518, 0.8234], ["N", "2i", 0.0892, 0.8082, 0.9645], ["N", "2i", 0.15, 0.6729, 0.3989], ["N", "2i", 0.2694, 0.9491, 0.4584], ["N", "2i", 0.3476, 0.2991, 0.0514], ["N", "2i", 0.451, 0.1359, 0.783], ["N", "2i", 0.4672, 0.3465, 0.4223]], "relaxed_in": "r²SCAN", "starting_structure": "a measured one from the Crystallography Open Database"}, "values": {"host_band_gap_eV": 2.09, "p_type_limit_above_valence_band_eV": -0.35, "n_type_limit_below_conduction_band_eV": -0.06, "growth_for_these_limits": "the best for each doping", "are_only_lower_bounds": true}, "ground_state": {"method": "r²SCAN", "program": "our DFT code", "energy_above_hull_meV_per_atom": 0, "magnetic_order": "none"}, "notes_on_the_results": {"notes": ["The limits are from vacancies of Sr, Mo and N; the vacancies of whole Mo₂N₆ and MoN₄ groups; interstitial Sr, Mo and N; the antisites Sr on Mo, Sr on N, Mo on Sr, Mo on N, N on Sr and N on Mo. Of the sites of Sr and N, only three each were calculated. Net charges are in brackets, with any spin. The elements' usual charges are no guide here, so each is taken with its electrons paired at growing charges of both signs, up to one that is too great for it, and beyond 4 only as far as its ions' full charges lead. One that involves only Sr keeps its usual charge, though. Unpaired electrons are tried where one of those states has a level for them. A listed state needn't be the defect's stable one anywhere in the gap, and at a high charge may include carriers that the host traps beside it. A defect that rebuilds its bonds in a way that wasn't calculated may cost less, which would make a limit too hopeful. No group was calculated as an interstitial. The supercell has 56 atoms, and its images lie 9.9 Å apart. There, at one mean-value k-point, away from Γ, VASP relaxed 256 defect structures with PBEsol, and then, with r²SCAN, each defect's best at each charge that it held. A relaxation stops, often at its first step in the second functional, once it is predicted to gain under 4 meV more in the first or 8 meV in the second, and that gain is counted. One that runs out of steps may have up to 50 meV left. The size correction (after Kumagai and Oba) uses a static permittivity of 12.0 to 18.0 by axis.", "Aligned by the mean electrostatic potential, HSE06's valence-band top lies 0.43 eV below r²SCAN's, and its conduction-band bottom 0.24 eV above r²SCAN's, whose gap is 1.42 eV with the supercell's settings. The chemical potentials are bounded by the crystal's competing phases, calculated in our DFT code with r²SCAN at 0 K, and by N₂ at 1000 K and 1 bar, with free energies from CODATA and the NIST-JANAF tables. Any lower form of its own formula is ignored.", "p-type limit: −0.35 eV, counted from the valence-band top into the gap, and so inside the band. Only with the Fermi level there would Mo on Sr (4+) cost nothing. This is in the growth that favours p-type doping most, with chemical potentials, counted from the elements at 0 K, of −1.41 eV for Sr, −0.65 eV for Mo and −1.03 eV for N, in equilibrium with N₂ gas at 1000 K and 1 bar and solid Sr₃MoN₄ from the Materials Project.", "In that growth, with the Fermi level at the valence-band top, the formation energies, in the order in which the donors would pin it, are 1.38 eV for Mo on Sr (4+), 1.52 eV for Mo on Sr (3+, spin 1/2), 1.04 eV for interstitial Sr (2+), 4.02 eV for the Mo₂N₆ vacancy (6+), 2.79 eV for the MoN₄ vacancy (4+), 3.50 eV for the Mo₂N₆ vacancy (5+, spin 1/2), 4.59 eV for interstitial Mo (6+), 3.86 eV for interstitial Mo (5+, spin 1/2), 3.88 eV for the MoN₄ vacancy (5+, spin 1/2), 3.66 eV for interstitial Mo (4+), 3.70 eV for the Mo₂N₆ vacancy (4+), 1.89 eV for Mo on Sr (2+), 2.86 eV for the MoN₄ vacancy (3+, spin 1/2), 2.87 eV for Sr on N (3+), 1.01 eV for the N vacancy (+), 3.34 eV for interstitial Mo (3+, spin 1/2), 4.73 eV for Mo on N (4+, spin 1/2), 6.24 eV for Mo on N (5+), 4.45 eV for the Mo₂N₆ vacancy (3+, spin 1/2), 4.58 eV for Mo on N (3+), 3.15 eV for the Mo vacancy (2+), 3.29 eV for Sr on N (2+, spin 1/2), 3.43 eV for the MoN₄ vacancy (2+, spin 1), 3.45 eV for interstitial Mo (2+, spin 1), 2.08 eV for interstitial N (+), 4.87 eV for Mo on N (2+, spin 1/2), 2.46 eV for Mo on Sr (+, spin 1/2), 6.10 eV for the Mo₂N₆ vacancy (2+), 3.90 eV for the Mo vacancy (+, spin 1/2), 4.33 eV for interstitial Mo (+, spin 1/2), 4.45 eV for Sr on N (+), 4.57 eV for N on Mo (+), 4.59 eV for the MoN₄ vacancy (+, spin 1/2) and 4.95 eV for Mo on N (+, spin 1). Where a defect costs more at a greater charge, by these energies it never takes that charge with the Fermi level in the gap. Mo on Sr (4+) has 4 N at 1.85 to 2.01 Å, where Sr had 6 N at 2.58 to 2.90 Å (of which 2 N are now 3.66 to 3.86 Å away), and lies 0.7 Å off the site, and one N atom has moved 1.5 Å towards the defect's site.", "n-type limit: −0.06 eV, counted from the conduction-band bottom into the gap, and so inside the band. Only with the Fermi level there would the Sr vacancy (2−) cost nothing. By HSE06's edges that is too near the edge to tell whether n-type doping is hindered. This is in the growth that favours n-type doping most, with chemical potentials, counted from the elements at 0 K, of −0.76 eV for Sr, 0.00 eV for Mo and −1.68 eV for N, in equilibrium with elemental Mo and solid Sr₃MoN₄ from the Materials Project.", "In that growth, with the Fermi level at the conduction-band bottom, the formation energies, in the order in which the acceptors would pin it, are 0.12 eV for the Sr vacancy (2−), 1.82 eV for the N vacancy (3−), 1.84 eV for interstitial N (3−), 1.26 eV for the N vacancy (2−, spin 1/2), 2.79 eV for the Mo vacancy (4−), 3.78 eV for N on Sr (5−), 2.41 eV for N on Sr (3−), 0.91 eV for the N vacancy (−), 2.08 eV for interstitial N (2−, spin 1/2), 3.20 eV for the Mo vacancy (3−, spin 1/2), 6.43 eV for the Mo vacancy (6−), 3.53 eV for Mo on Sr (3−, spin 3/2), 1.20 eV for the Sr vacancy (−, spin 1/2), 6.20 eV for the Mo vacancy (5−, spin 1/2), 2.66 eV for Sr on Mo (2−), 5.44 eV for Mo on Sr (4−), 5.50 eV for N on Mo (4−, spin 1/2), 4.15 eV for Mo on N (3−), 5.60 eV for Sr on Mo (4−), 7.19 eV for N on Mo (5−), 2.98 eV for Mo on Sr (2−, spin 1), 1.53 eV for interstitial N (−), 3.12 eV for N on Sr (2−, spin 1/2), 6.60 eV for interstitial Mo (4−, spin 1), 3.72 eV for Mo on N (2−, spin 1/2), 5.95 eV for N on Mo (3−), 5.97 eV for Sr on Mo (3−, spin 1/2), 4.64 eV for interstitial Mo (2−), 5.04 eV for N on Mo (2−, spin 1/2), 3.13 eV for Mo on Sr (−, spin 3/2), 3.61 eV for Mo on N (−), 4.68 eV for interstitial Mo (−, spin 1/2), 4.69 eV for N on Sr (−), 4.86 eV for Sr on N (−) and 4.88 eV for N on Mo (−). Where a defect costs more at a greater charge, by these energies it never takes that charge with the Fermi level in the gap. For a lower form of N on Sr (5−) there is only a rough estimate from PBEsol, by which it would pin the Fermi level later. Around the Sr vacancy (2−), its 5 nearest N (at first 2.55 to 2.72 Å away) move about 0.15 Å outwards.", "The Mo vacancy (4+), the Mo vacancy (3+), the N vacancy (3+), the N vacancy (2+), the MoN₄ vacancy (6+), interstitial N (3+), interstitial N (2+), Sr on Mo (2+), Sr on Mo (+), Sr on N (5+), Sr on N (4+), Mo on N (7+), Mo on N (6+), N on Sr (+), N on Mo (3+), N on Mo (2+) and the Mo vacancy (2−) are left out, since each doesn't hold that charge here, and takes electrons from the valence band or from distant atoms. The Mo₂N₆ vacancy (2−), the Mo₂N₆ vacancy (−), the MoN₄ vacancy (2−), the MoN₄ vacancy (−), interstitial Mo (3−), Sr on N (3−), Sr on N (2−), N on Sr (4−), N on Mo (7−) and N on Mo (6−) are left out, since each doesn't hold that charge here, and gives electrons to the conduction band or to distant atoms. Whether a defect holds a charge was tested only in PBEsol or r²SCAN, so a state that is left out might be held with the Fermi level between r²SCAN's band edge and HSE06's. Both limits lie beyond r²SCAN's own band edges, so such a state could pin the Fermi level sooner. One of the runs for Sr on Mo (2−) gave no usable energy, so a cheaper form may have been missed. A hole or an electron in a wide orbital that is made of a band's own states is taken to move with that band's edge from r²SCAN to HSE06. The formation energies above include that change, which is 0.47 eV for the Mo₂N₆ vacancy (2+), 0.43 eV for the MoN₄ vacancy (5+, spin 1/2), 0.47 eV for the N vacancy (3−), 0.24 eV for the N vacancy (2−, spin 1/2), 0.47 eV for interstitial Mo (4−, spin 1), 0.95 eV for Mo on Sr (4−), 0.24 eV for Mo on Sr (3−, spin 3/2) and 0.47 eV for N on Mo (3−).", "A self-trapped hole in the perfect crystal, which isn't counted here, costs nothing with the Fermi level 0.34 eV above the valence-band top, so by this method it pins the Fermi level there first."]}, "run_times": {"this_property": ["Our DFT code, r²SCAN single point (28 atoms, 24 k-points): 8 s on 16 vCPUs (AMD EPYC).", "Our DFT code, HSE06 single point with band energies (28 atoms, 36 k-points, bands at 2 k-points): 4.9 min on 32 vCPUs (AMD EPYC).", "Our DFT code, r²SCAN single point with band energies (28 atoms, 48 k-points, bands at 4 k-points): 15 s on 16 vCPUs (AMD EPYC).", "Our DFT code, r²SCAN DFPT Γ-point phonons, permittivity and Born charges with their ground state (28 atoms, 48 k-points, further k-points of its own for the field's response): 3.7 min on 16 vCPUs (AMD EPYC).", "pydefect, finite-size charge corrections, 335 runs: 2 to 3 s each on 4 vCPUs (AMD EPYC), summing to 12 min.", "Its runs, timed or not, include those on the perfect crystal, and any on an element, but not those behind its hull of competing phases."]}}